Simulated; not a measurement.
{"formula": "Ca3Pd7Ag2", "space_group": "R-3m", "property": "orbital make-up of the electronic states", "method": {"name": "r²SCAN, with Löwdin's projections of the states", "program": "our DFT code", "known_error": "In our tests on 61 crystals, our DFT code and VASP agreed within 0.05 eV on a centre and 1 point on a share nine times in ten, but another choice of orbitals often changes a share by 10 to 60% of itself, and typically moves a centre by 0.1 eV, or by 0.3 for an early metal's d and 0.7 for a metal's p."}, "notes": ["Our DFT code projects the states on free atoms' orbitals, made orthogonal by Löwdin's method, and our own script averages over energy, so counts and shares are approximate.", "A shell's centre is the mean energy of the middle 80% of its filled states, over all its element's atoms, and its marks are the means around their 10% and 90% points. Its count includes its share of the bonds, so a formally empty shell has one too.", "Energies are from the Fermi level, and states are counted down to −12 eV. A shell may have gaps between its marks, so its centre is a mean and needn't be a level. Weight in a distant band can pull a mark far out, and the centre too.", "Densities of states are of both spins, and are converged to about 5%, except beside narrow peaks and in dips. Those at the Fermi level are averaged over about 0.1 eV, so beside a steep edge they take in its tail.", "The rest of the states lies in shells that aren't named, such as most elements' outer s, or in no orbital, as between the atoms. Most metals' empty p shells aren't projected on, so their neighbours' counts and shares take in part of that weight.", "The empty d shell of Ca is projected on for the shares, and not for the counts.", "The d shell of Ca is wide enough to take in part of the neighbours' states, so its weight at the Fermi level can be too high."], "structure": {"cell": {"a": 5.417, "c": 26.658}, "sites": [["Ca", "3a", 0, 0, 0], ["Ca", "6c", 0, 0, 0.1398], ["Pd", "3b", 0, 0, 0.5], ["Pd", "18h", 0.1654, 0.8346, 0.2482], ["Ag", "6c", 0, 0, 0.3335]], "relaxed_in": "r²SCAN", "starting_structure": "a calculated one from the Alexandria database"}, "values": {"filled_shells": {"Pd 4d": {"electrons_per_atom": 9.5, "centre_eV": -2.58, "lower_mark_eV": -4.3, "upper_mark_eV": -1.0}, "Ag 4d": {"electrons_per_atom": 9.9, "centre_eV": -4.83, "lower_mark_eV": -5.5, "upper_mark_eV": -2.9}}, "states_at_the_fermi_level_per_eV_per_atom": 0.36, "mean_states_per_eV_per_atom_in_ranges_from_the_fermi_level": {"−1.5 to 0 eV": 0.89, "−0.3 to 0 eV": 0.45, "0 to 0.3 eV": 0.36, "0 to 1.5 eV": 0.36}, "shares_at_the_fermi_level_percent": {"Pd 4d": 59, "Ca 3d": 8, "Ag 4d": 1, "the rest": 31}, "states_at_the_fermi_level_per_eV_per_atom_of_its_element": {"Ca 3d": 0.12, "Pd 4d": 0.37, "Ag 4d": 0.032}}, "ground_state": {"method": "r²SCAN", "program": "our DFT code", "energy_above_hull_meV_per_atom": 9, "magnetic_order": "none"}, "notes_on_the_results": {"notes": ["Within 1.5 eV of the Fermi level the density of states, per eV and atom and averaged over about 0.1 eV, is highest (2.18) at the lower end of that range. Within 1.5 eV of the Fermi level it is lowest (0.28) at +0.65 eV."]}, "run_times": {"this_property": ["Our DFT code, r²SCAN single point with density of states, 2 runs (12 atoms, 8×8×8 k-mesh, 14×14×14 k-mesh for the density of states): 43 to 48 s each on 16 vCPUs (AMD EPYC).", "Of these, the runs added for the analysis of the shells (methods run: r²SCAN) used 13 vCPU-minutes.", "Of these, the runs added for the analysis of the Fermi level (methods run: r²SCAN) used 11 vCPU-minutes.", "A calculation may also rest on runs that weren't added for it."]}}